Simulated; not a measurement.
{"formula": "BaAgAmS3", "space_group": "C2/m", "property": "band gap", "method": {"name": "HSE06, without phonons or spin–orbit coupling", "program": "our DFT code", "known_error": "We have no test on such magnets, and in our tests on four magnetic dioxides of actinides HSE06 missed the measured gap by 0.3 eV on average."}, "notes": ["The least direct gap is taken within one spin.", "With americium this gap may depend on the code: in our one test, of its diiodide, VASP's was 0.4 eV narrower than our DFT code's.", "HSE06's band edges were sought on its k-mesh, at points where the ground state's bands lie at or near their edges, and where its own levels pointed to a narrower gap. So a place that symmetry doesn't fix is usually taken from those bands, and is only rough.", "HSE06 with spin–orbit coupling isn't set up here for magnets.", "Spin–orbit coupling, which is left out, splits a partly filled f shell, and may change this gap markedly.", "Coordinates of k are in the reciprocal axes of the conventional cell.", "The remaining notes are on the crystal's structure and ground state.", "Nearly all the compounds of Am from which the hull is built are copies of like elements' compounds, so a missing competing phase is likelier than usual.", "A partly filled 5f shell has several states in r²SCAN, and a calculation can end in one that is up to 0.1 eV per atom above the lowest, with another gap and another ranking of the magnetic orders. In our tests against measurement, r²SCAN bound trivalent americium too weakly, by about 0.8 eV for each Am atom, and tetravalent by 0.4. So it can make americium divalent where it really isn't.", "The ground state's moments on americium are the spins alone, without the orbital moments that spin–orbit coupling brings. In trivalent americium, the usual kind, the orbital moment cancels the spin, so americium may really have no moment.", "r²SCAN puts the filled 5f levels of americium too high and the empty ones too low, which can close a gap, and then makes its magnetic order unreliable.", "r²SCAN+rVV10 can give a metal moments that are too large, or that the real one lacks, and can choose the wrong order."], "caution": "The crystal's structure or ground state is in some doubt; see the notes after the results.", "values": {"band_gap_eV": 1.22, "gap_type": "indirect", "valence_top_at": "Γ", "conduction_bottom_at": "near k = (0.14, 0.44, −0.41)", "least_direct_gap_eV": 1.37, "least_direct_gap_at": "Γ", "band_gap_with_spin_orbit_eV": null}, "structure": {"cell": {"a": 17.506, "b": 4.127, "c": 8.537, "beta": 104.11}, "sites": [["Ag", "4i", 0.0144, 0, 0.7051], ["Ba", "4i", 0.365, 0, 0.9328], ["Am", "4i", 0.3367, 0, 0.4183], ["S", "2a", 0, 0, 0], ["S", "2d", 0, 0.5, 0.5], ["S", "4i", 0.1731, 0, 0.3647], ["S", "4i", 0.1745, 0, 0.807]], "relaxed_in": "r²SCAN+rVV10", "starting_structure": "a guess, made by putting other elements into another crystal's structure, with its cell estimated from like compounds, by learned potentials and a fit to DFT's volumes"}, "ground_state": {"method": "r²SCAN+rVV10", "program": "our DFT code", "energy_above_hull_meV_per_atom": 21, "band_gap_eV": 0.0, "band_gap_with_spin_orbit_eV": 0.0, "magnetic_order": "ferromagnetic", "kind_of_order_is_decided_in_this_method": false}, "notes_on_the_results": {"notes": ["Both edges belong to the majority spin.", "The structure was relaxed as a metal's, since r²SCAN+rVV10 leaves it no gap.", "The remaining notes are on the crystal's structure and ground state.", "The crystal lies 21 meV per atom above another structure of this formula, one built by analogy with a form of BaNdAgS₃, in space group Cmcm.", "The magnetic order is undecided, since the lowest states are too close to rank with confidence.", "Spin–orbit coupling takes the ground state's density of states at the Fermi level from 0.36 to 0.44 per eV per atom."]}, "run_times": {"this_property": ["Our DFT code, HSE06 single point with band energies, 2 runs (12 atoms, 80 k-points, bands at 9 k-points, spin-polarised): 8.5 to 15 min each on 32 vCPUs (Intel Xeon).", "Our DFT code, PBEsol+U single point, 3 runs (12 atoms, 10 k-points, spin-polarised): 22 to 62 s each on 4 vCPUs (Intel Xeon), summing to 1.9 min.", "Our DFT code, PBEsol+U search for the lowest filling of the orbitals (12 atoms, 10 k-points, spin-polarised, light settings): 3.1 min on 4 vCPUs (Intel Xeon).", "Together these used 13 vCPU-hours."]}}